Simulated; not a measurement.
{"formula": "Mg2Cd3TeS4", "space_group": "I-4m2", "property": "point defect", "of": {"defect": "Al on Mg's site"}, "method": {"name": "r²SCAN+rVV10 supercell at one k-point, searched from several starting structures in PBEsol, corrected for its size, and set against HSE06's band edges", "program": "VASP 6.6.1, with our DFT code for the band edges and the permittivity, and pydefect 0.10.1 for the correction"}, "notes": ["Charges from +1 to −1 were calculated, in a supercell of 90 atoms whose images lie 12.6 Å apart. There, at one mean-value k-point, away from Γ, VASP relaxed eleven defect structures with PBEsol, and then, with r²SCAN+rVV10, the best at each charge that the defect held. A relaxation stops, often at its first step in the second functional, once it is predicted to gain under 4 meV more in the first or 8 meV in the second, and that gain is counted. One that runs out of steps may have up to 50 meV left. The size correction (after Kumagai and Oba) uses a static permittivity of 8.2 to 8.3 by axis.", "Only the nearest neighbours are listed, so longer bonds may be left out.", "The remaining notes are on the crystal's structure and ground state.", "The gap in r²SCAN+rVV10 is typically 20 to 30% too narrow, by our tests."], "caution": "Some of these results are doubtful; see the notes after them.", "values": {"host_band_gap_eV": 1.77, "stable_charges": [1, 0], "transition_levels": [{"charges": "+1/0", "above_valence_band_eV": 1.73, "below_conduction_band_eV": 0.04, "kind": "shallow donor"}], "formation_energy_with_fermi_level_at_valence_band_top_eV": {"+1": -0.94, "0": 0.79}, "formation_energy_with_fermi_level_in_mid_gap_eV": -0.06, "growth_for_these_energies": {"favours_the_defect": "most", "chemical_potentials_from_elements_at_0_K_eV": {"Al": -0.89, "Mg": -1.83}, "in_equilibrium_with": ["the phases into which the crystal would decompose, in its place", "elemental Cd", "solid CdS from the Materials Project", "solid MgS from the Materials Project", "solid CdAl₂S₄ from the Materials Project"]}}, "structure": {"cell": {"a": 4.211, "c": 28.906}, "sites": [["Mg", "4e", 0, 0, 0.4066], ["Cd", "2a", 0, 0, 0], ["Cd", "4e", 0, 0, 0.1875], ["Te", "2c", 0, 0.5, 0.25], ["S", "4f", 0, 0.5, 0.0495], ["S", "4f", 0, 0.5, 0.6375]], "relaxed_in": "r²SCAN+rVV10", "starting_structure": "a calculated one, made by putting other elements into a structure from the Materials Project or the Crystallography Open Database and relaxing it with the learned potential PET-OMat"}, "ground_state": {"method": "r²SCAN+rVV10", "program": "our DFT code", "energy_above_hull_meV_per_atom": 51, "magnetic_order": "none"}, "notes_on_the_results": {"notes": ["Aligned by the mean electrostatic potential, HSE06's valence-band top lies 0.26 eV below r²SCAN+rVV10's, and its conduction-band bottom 0.18 eV above r²SCAN+rVV10's, whose gap is 1.32 eV with the supercell's settings. These values leave out spin–orbit coupling, which narrows the ground state's gap by 0.09 eV. Unless it is said below, a deep level stays put while those edges move, so its depth changes by that edge's shift.", "The level (+1/0) is shallow: no deeper state of its electron was found by a search that began in PBEsol, and a hydrogen-like model with a calculated band mass of 0.2 free-electron masses binds it by roughly 0.039 eV.", "At a charge of +1, it has 4 S at 2.29 Å, where Mg had 4 S at 2.46 Å.", "These energies put the crystal 51 meV per atom above its competing phases of other formulas, so it is taken as level with them, which narrows the chemical potentials' range or fixes them.", "At a charge of −1 the extra electrons spread widely from each of the search's usual starting structures that settled in PBEsol, whose conduction band lies too low. So four distorted starting structures were relaxed again at a k-point where that band lies 0.81 eV higher. The lowest structure that kept those electrons localised was relaxed in r²SCAN+rVV10 at the usual k-point, and kept them there too.", "With the Fermi level at the valence-band top, the formation energy is 3.49 eV at a charge of −1. By these runs that charge is never stable, and in a larger cell the defect may not keep it.", "With the Fermi level less than 0.94 eV above the valence-band top its energy is below zero, so it would form until it had pushed the Fermi level back. No growth is in equilibrium with so unstable a crystal. Its own atoms' chemical potentials are on average 0.05 eV higher than those that are used, and one element's may be many times that, which would shift the formation energies, but not the levels."], "on_the_method": {"known_error": "Twenty donors' levels were 0.15 eV from measured ones on average, but the seven deeper than 0.1 eV were 0.4 off and the worst 1.4; formation energies were 0.5 eV off for Schottky and Frenkel pairs, nearly all in halides, and a like calculation of neutral oxygen vacancies was 0.8 eV off."}}, "run_times": {"this_property": ["Our DFT code, r²SCAN single point, 2 runs (10 atoms): 8 s (49 k-points) and 33 s (243 k-points) on 4 vCPUs (Intel Xeon).", "Our DFT code, r²SCAN single point with band energies, 2 runs (10 atoms, 49 k-points): 5 s (bands at 8 k-points) and 15 s (bands at 34 k-points) on 4 vCPUs (AMD EPYC).", "Our DFT code, HSE06 single point with band energies (10 atoms, 81 k-points, bands at 1 k-point): 97 s on 16 vCPUs (AMD EPYC).", "Our DFT code, r²SCAN single point with band energies (10 atoms, 81 k-points, bands at 4 k-points): 11 s on 4 vCPUs (AMD EPYC).", "Our DFT code, r²SCAN DFPT Γ-point phonons, permittivity and Born charges with their ground state (10 atoms, 81 k-points, 200-point k-mesh for the density and further k-points of its own for the field's response): 67 s on 16 vCPUs (AMD EPYC).", "pydefect, finite-size charge corrections, 11 runs: 2 to 3 s each on 4 vCPUs (AMD EPYC), summing to 24 s.", "Its runs, timed or not, include those on the perfect crystal, and any on an element, but not those behind its hull of competing phases."]}}